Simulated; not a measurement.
{"material": "amorphous Si₆₀B₂₂Al₁₈ oxynitride with 41% N", "nominal_atomic_percent": {"Al": 7.22, "B": 8.82, "N": 24.56, "O": 35.34, "Si": 24.06}, "how_its_cells_were_made": "The learned potential PET-MAD-S 1.6 cooled 6 melts of about 99 atoms (starting temperature 3800 to 4400 K) at 100 to 120 K/ps, with its pressure corrected to DFT's, to 45% of their starting temperature, and then to 300 K in a few ps. VASP, in r²SCAN+rVV10 without spin, then relaxed each glass's atoms and volume at 0 K. Springs kept the hot anions from pairing. So fast a quench leaves more disorder than a real glass has, and the composition may really crystallise or unmix.", "cell": "Number 3 of 6. One cell's values scatter about the glass's.", "atoms_in_the_cell": {"Al": 7, "B": 8, "N": 25, "O": 35, "Si": 25}, "structure": {"method": "A learned potential's quench, last relaxed in r²SCAN+rVV10 by our DFT code.", "cubic_cell_side_angstrom": 10.81, "positions_angstrom": {"Al": [[0.42, 5.32, 1.92], [7.62, 10.42, 5.35], [4.81, 6.66, 0.06], [6.77, 4.31, 6.67], [4.21, 9.05, 9.31], [3.29, 3.92, 3.58], [7.56, 9.44, 2.62]], "B": [[2.98, 0.03, 6.25], [4.78, 3.57, 10.09], [8.1, 4.84, 4.62], [9.28, 3.42, 9.07], [5.14, 10.53, 6.92], [4.64, 2.12, 5.9], [2.91, 5.81, 7.9], [5.19, 6.11, 8.16]], "N": [[1.29, 9.46, 3.22], [10.77, 6.85, 2.72], [2.99, 9.6, 5.48], [5.8, 6.98, 1.6], [6.47, 5.85, 7.64], [8.49, 4.63, 6.01], [7.61, 4.97, 1.39], [7.59, 3.71, 3.88], [0.82, 5.0, 0.14], [8.3, 1.17, 4.66], [3.42, 3.51, 10.52], [6.04, 2.76, 6.05], [2.64, 7.13, 7.32], [3.77, 2.63, 4.87], [6.53, 10.57, 6.81], [9.82, 4.69, 8.55], [8.93, 7.08, 7.25], [1.96, 5.13, 8.72], [8.09, 6.05, 3.81], [10.08, 8.08, 4.75], [3.91, 8.38, 3.05], [4.26, 0.76, 6.45], [10.07, 3.93, 2.15], [8.21, 3.36, 10.1], [3.95, 2.76, 2.3]], "O": [[9.84, 2.26, 8.58], [4.56, 9.2, 7.39], [8.31, 0.1, 8.87], [2.03, 7.08, 4.43], [8.89, 10.52, 2.38], [3.24, 6.07, 0.3], [7.24, 8.5, 8.63], [8.24, 2.19, 1.96], [5.91, 1.42, 3.72], [8.8, 9.67, 6.68], [4.34, 8.5, 0.23], [0.28, 6.02, 6.57], [4.94, 7.13, 9.1], [5.35, 2.48, 9.5], [4.46, 7.27, 5.42], [4.17, 5.27, 7.81], [7.81, 6.21, 9.82], [3.58, 0.25, 3.29], [5.25, 10.5, 9.35], [1.5, 2.16, 1.21], [2.45, 9.35, 8.96], [1.55, 4.05, 2.99], [6.69, 1.12, 0.26], [1.87, 0.3, 7.03], [10.65, 1.6, 3.2], [9.46, 1.09, 0.03], [0.13, 10.66, 8.95], [7.32, 9.15, 4.29], [8.27, 7.79, 2.22], [6.07, 9.72, 1.8], [3.89, 0.98, 0.32], [0.27, 7.03, 9.03], [5.65, 4.71, 10.31], [0.42, 8.72, 7.15], [3.96, 5.5, 3.54]], "Si": [[5.01, 8.53, 1.76], [3.63, 6.98, 4.0], [9.7, 0.8, 9.27], [0.98, 7.15, 7.56], [7.22, 6.41, 2.26], [4.3, 1.66, 3.52], [9.31, 7.21, 3.49], [5.27, 1.0, 10.26], [7.58, 9.89, 7.89], [9.59, 5.47, 7.0], [2.85, 9.66, 3.68], [7.35, 4.81, 10.54], [0.81, 7.98, 3.72], [9.14, 1.03, 3.19], [9.67, 8.33, 6.35], [0.35, 5.42, 9.39], [8.43, 3.84, 2.39], [7.61, 6.94, 8.34], [8.08, 1.89, 0.31], [2.44, 4.9, 10.4], [3.13, 2.3, 0.92], [1.31, 10.03, 8.1], [0.54, 2.82, 2.38], [6.97, 2.28, 4.64], [3.61, 8.27, 6.35]]}}, "density": {"method": "The volume that VASP's r²SCAN+rVV10 gave after the learned potential's quench.", "known_error": "It was 4% from the measured density (root mean square) in 45 oxide glasses and dense films.", "g_per_cm3": 2.48}, "thermal_conductivity": {"method": "Calculated by the harmonic theory of Allen and Feldman, in r²SCAN+rVV10 without spin, by our plane-wave PAW DFT code. That relaxed the cell's atoms again at its volume, to 0.003 eV/Å, and found its force constants by perturbation theory, at 500 eV and Γ. They were interpolated to 4×4×4 wavevectors, with the long-ranged forces of the Born charges. A mode's diffusivity sums its couplings to the others by the heat flux, and we gave that sum's delta function a Gaussian's standard deviation of 1.8 meV, which is four spacings of the lower half of the modes. The modes have Bose–Einstein statistics, and the structure is frozen at every temperature. Anharmonicity, the long free paths of sound waves, any electrons' heat and a film's interfaces are left out.", "known_error": "It usually reads low, and it failed its check on films. For about 55 bulk oxide glasses at room temperature, it gave a median 0.8 of the measured value, and 0.65 to 1.1 for eight in ten. About a quarter of those were measured as diffusivities, which we multiplied by our own heat capacities. For 19 oxide and nitride films the median was 0.8 too, but that range was 0.5 to 1.6, and it predicted the changes between one laboratory's films no better than assuming none. In–Zn and In–Ga–Zn oxides read 0.45 to 0.75, and no oxide of Hf or Zr could be checked. Other temperatures are nearly unchecked, and the cold values can be much lower still, as Si₃N₄'s was at 100 K.", "at_300_k_w_per_m_k": 0.981, "along_x_y_and_z_at_300_k_w_per_m_k": [1.1, 1.05, 0.796], "by_temperature_w_per_m_k": {"100 K": 0.408, "150 K": 0.617, "200 K": 0.773, "250 K": 0.891, "300 K": 0.981, "400 K": 1.11, "500 K": 1.18, "600 K": 1.23}}, "dielectric_response": {"method": "Perturbation theory in r²SCAN+rVV10 by our DFT code, on a shifted 2×2×2 mesh, with the ions' part from the harmonic modes at Γ. One soft mode can dominate that part in a cell.", "known_error": "These weren't themselves checked against measurements. In 356 oxide cells both constants were a median 2% above those of a method in VASP, whose static constant erred by about 25% against measured oxides. That one was 1.6 to 1.8 times too high for five of nine films with much La or Zr, and only 0.4 to 0.6 of the four highest measured constants, those of Nb₂O₅, SrTa₂O₆, LaLuO₃ and a bismuth borate.", "electronic_dielectric_constant": 2.85, "static_dielectric_constant": 5.54, "mean_born_charges_e": {"Al": 2.69, "B": 2.11, "N": -2.1, "O": -1.77, "Si": 3.16}}, "run_times": ["r²SCAN+rVV10 relaxation, perturbation theory with a field and Allen–Feldman sums in our DFT code (100 atoms): 353 s on 16 vCPUs (AMD EPYC)."]}